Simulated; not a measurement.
{"formula": "Sr3Ta6Si4O26", "space_group": "P-62m", "property": "point defect", "of": {"defect": "Sr vacancy"}, "method": {"name": "r²SCAN supercell at one k-point, searched from several starting structures in PBEsol, corrected for its size, and set against HSE06's band edges", "program": "VASP 6.6.1, with our DFT code for the band edges and the permittivity, and pydefect 0.10.1 for the correction"}, "notes": ["Charges from +2 to −2 were calculated, in a supercell of 117 atoms whose images lie 11.7 Å apart. There, at one mean-value k-point, away from Γ, VASP relaxed 38 defect structures with PBEsol, and then, with r²SCAN, the best at each charge that the defect held. A relaxation stops, often at its first step in the second functional, once it is predicted to gain under 4 meV more in the first or 8 meV in the second, and that gain is counted. One that runs out of steps may have up to 50 meV left. The size correction (after Kumagai and Oba) uses a static permittivity of 30 to 71 by axis.", "At a charge of 0 or above, the vacancy's holes can bond the anions around it in many ways. So further starting structures brought those anions together, or moved one towards the empty site. The most promising new structures, if any, were also relaxed in r²SCAN, and count where it finds them clearly lower. A still lower one isn't ruled out.", "The remaining notes are on the crystal's structure and ground state.", "In a wide-gap oxide of Ti, V, Nb, Ta, Mo or W, the gap in r²SCAN is typically 0 to 15% below the measured edge of absorption, by our tests."], "caution": "Some of these results are doubtful; see the notes after them.", "structure": {"cell": {"a": 8.932, "c": 7.633}, "sites": [["Sr", "3f", 0.3993, 0, 0], ["Ta", "6i", 0.7616, 0, 0.255], ["Si", "4h", "1/3", "2/3", 0.2891], ["O", "2d", "1/3", "2/3", 0.5], ["O", "3f", 0.7848, 0, 0], ["O", "3g", 0.713, 0, 0.5], ["O", "6i", 0.187, 0, 0.2713], ["O", "12l", 0.1774, 0.6868, 0.2061]], "relaxed_in": "r²SCAN", "starting_structure": "a measured one from the Crystallography Open Database"}, "values": {"host_band_gap_eV": 4.71, "stable_charges": null, "transition_levels": [{"charges": "+2/+1", "above_valence_band_eV": 0.36, "below_conduction_band_eV": 4.35}, {"charges": "+1/0", "above_valence_band_eV": null, "below_conduction_band_eV": null}, {"charges": "0/-2", "above_valence_band_eV": null, "below_conduction_band_eV": null}], "formation_energy_with_fermi_level_at_valence_band_top_eV": {"+2": 1.28, "+1": 1.65, "0": null, "-2": 5.59}, "formation_energy_with_fermi_level_in_mid_gap_eV": 0.89, "growth_for_these_energies": {"favours_the_defect": "most", "chemical_potentials_from_elements_at_0_K_eV": {"Sr": -6.69}, "in_equilibrium_with": ["O₂ gas at 1000 K and 1 bar", "solid SrTa₂O₆ from the Materials Project", "solid SrTa₄O₁₁ from the Materials Project"]}, "opposite_growth": {"chemical_potentials_from_elements_at_0_K_eV": {"Sr": -3.08}, "in_equilibrium_with": ["solid SiO₂ from the Materials Project", "solid SrTa₂O₆ from the Materials Project", "solid Ta₅Si₃ from the Materials Project", "solid SrSiO₃ from the Materials Project"], "adds_to_formation_energy_eV": 3.6}, "unpaired_electrons": {"+2": 0, "+1": 1, "0": 0, "-2": 0}}, "ground_state": {"method": "r²SCAN", "program": "our DFT code", "energy_above_hull_meV_per_atom": 5, "magnetic_order": "none"}, "notes_on_the_results": {"notes": ["Aligned by the mean electrostatic potential, HSE06's valence-band top lies 0.74 eV below r²SCAN's, and its conduction-band bottom 0.26 eV above r²SCAN's, whose gap is 3.70 eV with the supercell's settings. These values leave out spin–orbit coupling, which narrows the ground state's gap by 0.04 eV. Unless it is said below, a deep level stays put while those edges move, so its depth changes by that edge's shift.", "At a charge of −2, its 12 nearest O (at first 2.74 to 3.09 Å away) move about 0.1 Å outwards. At a charge of +1, with one unpaired electron and 89% of the atoms' spin on two O, one O atom nearby moves 1.0 Å towards the site, and then has 1 O at 1.32 Å, while one other O atom moves 1.0 Å towards the site. At a charge of +2, one O atom nearby moves 2.0 Å towards the site, and then has 2 O at 1.45 to 1.48 Å.", "These energies put the crystal 5 meV per atom above its competing phases of other formulas, which is within the functional's error, so it is taken as level with them, which narrows the chemical potentials' range or fixes them.", "The following capture's numbers are only for information, and aren't settled, since one of its two states is never stable. At a charge of −1 the defect can capture an electron from the conduction-band bottom, which frees 3.51 eV. The atoms then move, by 4.1 amu^½ Å in mass-weighted distance, and give 1.52 eV to phonons, so the emission peaks at 1.99 eV. Of that relaxation, 0.39 eV is the correction for the cell's size, mostly for the ions' polarisation beyond it. The motion and its forces are only those within the cell. By the forces that set off that motion, the phonons' mean energy is 59 meV, and so the Huang–Rhys factor is 26. That makes the band 0.70 eV wide at half its height in the cold, and 0.78 eV at 300 K. The two states' parabolas cross 0.65 eV up, which is the classical barrier to capture without light. Any error in HSE06's gap passes into these energies. This capture is at the level (−1/−2), 1.19 eV above the valence-band top and 3.51 eV below the conduction-band bottom. That isn't among the levels above, since the state at a charge of −1 misses being stable by 0.12 eV where it comes nearest. In that state the hole traps itself. 75% of its orbital is on one O. The O's 2 bonds to Ta, of 1.96 Å, lengthen by 0.16 Å, and its 2 bonds to Sr, of 3.01 Å, change by between −0.26 and +0.34 Å. The O moves 0.28 Å relative to those neighbours.", "The closed shell at a charge of 0 came out unstable beside a stable open one, from whose structure it wasn't started. So a lower form or spin of it may have been missed, and its energy and levels aren't settled.", "These numbers aren't settled, and are only for information. The charges that came out stable are +2, +1 and −2. With the Fermi level at the valence-band top, the formation energy came out at 3.77 eV at a charge of 0. Counted from the valence-band top, the runs put the level (+1/−2) at 1.32 eV.", "With the Fermi level at the valence-band top, the formation energy is 4.40 eV at a charge of −1. By these runs that charge is never stable.", "O₂ is taken as no richer than at 1000 K and 1 bar, and all else is at 0 K. With the Fermi level less than 1.91 eV below the conduction-band bottom its energy is below zero, so it would form until it had pushed the Fermi level back.", "The level (+2/+1) lies inside r²SCAN's own valence band, and would leave the gap if it moved with that edge to HSE06's. By this method, the last hole at a charge of +2 is bound hardly more deeply, if at all, than one that traps itself in the perfect crystal, which gains 1.05 eV with its self-interaction avoided. So it may belong or pass to the host, and that charge may not be stable. Its structure at a charge of 0 isn't described here, and may differ by bonds that are broken or made. Only the nearest neighbours are listed, so longer bonds may be left out. In such a compound of Ta, HSE06's gap may be too wide as well as too narrow, and the levels' depths err with it. The edges' error also passes into the formation energies of charged states, and of those with a shallow or localised carrier."], "on_the_method": {"known_error": "This sort of defect wasn't checked systematically, but donors' levels deeper than 0.1 eV were 0.4 eV from measured ones on average, and anion vacancies' 0.6 eV; formation energies were 0.5 eV off for Schottky and Frenkel pairs, nearly all in halides, and a like calculation of neutral oxygen vacancies was 0.8 eV off."}}, "run_times": {"this_property": ["Our DFT code, HSE06 single point (39 atoms, 3×3×3 k-mesh): 2.5 min on 16 vCPUs (AMD EPYC).", "Our DFT code, r²SCAN single point with band energies (39 atoms, 4×4×4 k-mesh, bands at 4 k-points): 16 s on 16 vCPUs (AMD EPYC).", "Our DFT code, r²SCAN DFPT Γ-point phonons, permittivity and Born charges with their ground state (39 atoms, 3×3×3 k-mesh, further k-points of its own for the field's response): 2.7 min on 16 vCPUs (AMD EPYC).", "pydefect, finite-size charge corrections, 34 runs: 2 to 7 s each on 4 vCPUs (AMD EPYC), summing to 1.9 min.", "Its runs, timed or not, include those on the perfect crystal, and any on an element, but not those behind its hull of competing phases."]}}